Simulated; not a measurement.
{"formula": "Ba4As2O", "space_group": "I4/mmm", "property": "pair of antisites", "of": {"defect": "As and Ba on each other's sites", "charge": 0}, "method": {"name": "r²SCAN+rVV10 supercell, relaxed in a fixed cell", "program": "dft", "known_error": "It wasn't checked against measurement; in our tests larger cells changed it by up to 0.52 eV, and may change it by more where the two atoms aren't neighbours or leave their sites."}, "notes": ["Two nearby atoms of unlike elements, from among As and Ba, were exchanged in a supercell of 63 atoms that repeats every 13.9 Å, and all atoms were relaxed in the fixed cell.", "Only the neutral defect was calculated, though in a crystal with a gap a charged one may cost less.", "An element's sites are numbered in the order in which the structure lists them."], "caution": "The crystal's structure or ground state is in some doubt; see the notes after the results.", "structure": {"cell": {"a": 5.135, "c": 17.232}, "sites": [["Ba", "4c", 0, 0.5, 0], ["Ba", "4e", 0, 0, 0.1751], ["As", "4e", 0, 0, 0.3641], ["O", "2a", 0, 0, 0]], "relaxed_in": "r²SCAN+rVV10", "starting_structure": "a calculated one from the Materials Project"}, "values": {"energy_to_exchange_two_nearby_atoms_eV": 5.44}, "ground_state": {"method": "r²SCAN+rVV10", "program": "dft", "energy_above_hull_meV_per_atom": 0, "magnetic_order": "none"}, "notes_on_the_results": {"notes": ["The cheapest pair that stays exchanged is As–Ba2 (3.26 Å), whose exchange takes 5.44 eV.", "The mean distance to the atoms that were nearest to each site goes from 3.43 to 3.27 Å with Ba on As's site (4 Ba and 1 As, which end at 2.96 to 3.34 Å) and from 3.14 to 3.78 Å with As on Ba2's site (1 Ba and 1 O, which end at 2.96 to 4.60 Å). Those atoms are each site's nearest before the swap, and needn't be so afterwards. The distances that shorten by 0.4 Å or more, to under 3.6 Å, are 1 Ba–O from 3.02 to 2.55 Å, 4 As–Ba from 3.69 to 3.25 Å, 4 As–Ba from 4.46 to 3.48 Å, 1 As–Ba from 4.68 to 3.49 Å and 4 Ba–O from 4.32 to 3.20 Å. In all, 1 As, 1 Ba and 4 O move by 0.8 to 1.4 Å.", "The crystal's gap in r²SCAN+rVV10 is 0.93 eV, and the swap leaves no level deep in it, and no free electrons or holes.", "The swap is set against the supercell relaxed without it, which lies 0.13 eV under the undistorted crystal. A learned potential (PET-OMat) gave DFT its first guess. It finds the crystal itself ready to distort, as DFT does, so it didn't look for other minima, and one may be lower. As–Ba2 (3.69 Å) doesn't count, since on relaxing one of the two atoms goes back to its own site. But the exchange of As–Ba2 (3.69 Å) then leaves another defect, with an atom of As 1.5 Å from the nearest As site. That takes only about 4.3 eV, on the relaxation's k-points and with no further check, so the crystal may disorder more easily than its swap suggests. A further pair was relaxed only with that potential, which can't rule out As–Ba1 (3.47 Å).", "The remaining notes are on the crystal's structure and ground state.", "At its size, the gap in r²SCAN+rVV10 is typically 20 to 40% too narrow, by our tests, and can be under half the real one."]}, "run_times": {"this_property": ["The learned potential PET-OMat, relaxations of a supercell with an antisite pair (63 atoms, 3 defect positions): 96 s on 16 vCPUs (AMD EPYC).", "r²SCAN+rVV10 relaxation in a fixed cell, 3 runs (63 atoms, 2×2×2 k-mesh): from 37 s (8 steps) to 2.2 min (17 steps) on 16 vCPUs (AMD EPYC), summing to 4.0 min.", "r²SCAN+rVV10 single point, 6 runs (63 atoms): from 40 s to 2.9 min (both of those: 2×2×2 k-mesh, spin-polarised) on 16 vCPUs (AMD EPYC), summing to 7.9 min.", "r²SCAN+rVV10 single point, 2 runs (7 atoms): 7 s (72 k-points) and 10 s (243 k-points) on 4 vCPUs (AMD EPYC).", "Together these used 3.6 vCPU-hours.", "Its runs, timed or not, include those on the perfect crystal."]}}